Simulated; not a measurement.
{"formula": "NiV(BO3)2", "space_group": "P-1", "property": "Bader charges", "method": {"name": "r²SCAN+U (U = 2.4 eV on Ni and 1 eV on V), with Bader's analysis of the density", "program": "our DFT code", "known_error": "In our tests on over 100 crystals, our DFT code's and VASP's mean charges of an element differed by 0.01 e in the median, and by about 0.3 e at most, in perchlorates, where our DFT code's match a calculation with all the electrons."}, "notes": ["A Bader charge is not an oxidation state: in a salt it's usually smaller, and in an alloy it also counts how the atoms share the space.", "Our own script averages the atoms' charges, and gives any maximum of the density on a bond between two like atoms of a non-metal or metalloid to those atoms.", "The remaining notes are on the crystal's structure and ground state.", "The crystal's structure is within 0.1 Å of space group R-3.", "In our tests on oxides, the gap in r²SCAN with a U missed measured ones by 0.5 eV on average, and was about as often too wide as too narrow.", "r²SCAN+U can choose the wrong magnetic order, or give one to a crystal that really has none.", "With a U, an order of the d orbitals can distort a crystal far more than it really does."], "values": {"mean_charges_e": {"Ni": 1.41, "V": 2.29, "B": 2.43, "O": -1.43}, "mean_basin_volumes_Å3": {"Ni": 8.7, "V": 6.8, "B": 1.4, "O": 11.5}}, "structure": {"cell": {"a": 4.584, "b": 4.596, "c": 5.466, "alpha": 90.48, "beta": 114.58, "gamma": 119.59}, "sites": [["Ni", "1a", 0, 0, 0], ["V", "1g", 0, 0.5, 0.5], ["B", "2i", 0.4928, 0.2448, 0.7405], ["O", "2i", 0.1996, 0.466, 0.2607], ["O", "2i", 0.203, 0.2643, 0.7402], ["O", "2i", 0.4806, 0.9405, 0.742]], "relaxed_in": "r²SCAN+U (U = 2.4 eV on Ni and 1 eV on V)", "starting_structure": "a calculated one from the Open Quantum Materials Database"}, "ground_state": {"method": "r²SCAN+U", "program": "our DFT code", "energy_above_hull_meV_per_atom": 14, "magnetic_order": "antiferromagnetic"}, "notes_on_the_results": {"notes": ["The remaining notes are on the crystal's structure and ground state.", "The crystal's relaxation began in space group R-3 with 10 atoms in the primitive cell, and didn't keep that symmetry."]}, "run_times": {"this_property": ["Our DFT code, r²SCAN+U single point with Bader charges (20 atoms, 240 k-points, spin-polarised): 50 s on 16 vCPUs (AMD EPYC)."]}}